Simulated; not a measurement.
{"formula": "K2ZrTeSe2", "space_group": "Cmcm", "property": "relaxed structure and formation energy", "method": {"name": "r²SCAN+rVV10", "program": "dft"}, "notes": ["A learned potential took the relaxation's first steps, and DFT finished it. No distortion of lower symmetry was looked for, except any that an order of spins or orbitals brings, so the crystal may be unstable against one.", "The values with spin–orbit coupling rest on a further run, with no atom moved. All the others leave it out.", "The hull is built from a list of measured and predicted phases of these elements, in the same method. Most of those were relaxed by a learned potential and then loosely by DFT, which in a few left the potential's cell as it was.", "In our tests the cohesive energies of 22 transition metals missed by 0.4 eV per atom on average, and a compound carries its elements' errors in proportion.", "Without spin–orbit coupling, a narrow gap in r²SCAN+rVV10 of a compound of Sb, Te, Hg or Tl can be too wide as well as too narrow."], "values": {"formation_energy_eV_per_atom": -1.461, "energy_above_hull_meV_per_atom": 5, "cohesive_energy_eV_per_atom": 4.08, "band_gap_eV": 1.14, "gap_is_direct": true, "least_direct_gap_eV": 1.14, "density_g_per_cm3": 3.79, "volume_Å3_per_atom": 33.19, "magnetic_order": "none", "formation_energy_with_spin_orbit_eV_per_atom": -1.459, "band_gap_with_spin_orbit_eV": 1.09, "least_direct_gap_with_spin_orbit_eV": 1.09, "dimensions_of_bonding": 3, "is_polar": false, "nearest_neighbours_Å": {"Zr–Se": 2.65, "Zr–Te": 2.69, "K–Se": 3.31}, "neighbours": {"K": "4 Se (2 at 3.31 and 2 at 3.43 Å), 3 Te (1 at 3.56 and 2 at 4.11 Å) and 1 K at 4.02 Å [1 more Te at 4.38 Å]", "Zr": "4 Se at 2.65 Å and 1 Te at 2.69 Å [ZrSe₄Te square pyramid]", "Te": "1 Zr at 2.69 Å and 6 K (2 at 3.56 and 4 at 4.11 Å)", "Se": "2 Zr at 2.65 Å (93° apart) and 4 K (2 at 3.31 and 2 at 3.43 Å)"}, "shortest_distances_of_other_pairs_Å": {"Zr–Zr": 3.85}, "lowest_mixture_of_other_formulas": [{"formula": "K2ZrSe3", "space_group": "C2/m", "share_of_atoms": 0.667, "formation_energy_eV_per_atom": -1.59, "structure_is_by_analogy": true}, {"formula": "K2ZrTe3", "space_group": "P2_1/m", "share_of_atoms": 0.333, "formation_energy_eV_per_atom": -1.216, "structure_is_from": "OQMD"}], "energy_above_that_mixture_meV_per_atom": 5}, "structure": {"cell": {"a": 12.076, "b": 9.294, "c": 7.097}, "sites": [["K", "8g", 0.1663, 0.185, 0.25], ["Zr", "4c", 0, 0.5797, 0.25], ["Te", "4c", 0, 0.8689, 0.25], ["Se", "8e", 0.3492, 0, 0]], "relaxed_in": "r²SCAN+rVV10", "before_relaxation": {"source": "a guess, made by putting other elements into another crystal's structure, and relaxing or resizing it with learned potentials", "space_group": "C2/c", "cell": {"a": 12.35, "b": 9.332, "c": 7.159, "beta": 90.67}, "sites": [["K", "8f", 0.1685, 0.1793, 0.247], ["Zr", "4e", 0, 0.5801, 0.25], ["Te", "4e", 0, 0.8681, 0.25], ["Se", "8f", 0.1466, 0.498, 0.5009]]}}, "notes_on_the_results": {"notes": ["The crystal's relaxation began in space group C2/c with 12 atoms in the primitive cell, and ended within 0.03 Å of the higher symmetry of space group Cmcm.", "Through its 1 Te and 4 Se, Zr shares edges with 2 Zr. That count leaves out K.", "The formation energy is relative to bcc K, ω-Zr (lower in r²SCAN+rVV10 than its usual form), trigonal Te and trigonal Se.", "No other structure of this formula was found to lie lower.", "No moments survive from a start with parallel spins.", "The band gap is direct, at the zone-boundary point k = (1, 0, 0). Here k is in the reciprocal axes of the conventional cell."], "on_the_method": {"known_error": "On compounds with a large volume per atom in our tests, it missed measured formation enthalpies by 0.06 eV per atom and volumes by 1.7% on average. Its competing phases and elements may have used any of our builds. Put on one zero, their energies agreed within 0.13 meV per atom in nine of ten, but about one magnetic run in fifty ended in another state."}}, "run_times": {"relaxation_and_ground_state": ["The learned potential PET-MAD, first guess at the structure, which DFT may not use (12 atoms): 10 s on 4 vCPUs (AMD EPYC).", "r²SCAN+rVV10 single point, 2 runs (12 atoms, 24 k-points): 16 s and 19 s (spin-polarised) on 4 vCPUs (Intel Xeon).", "r²SCAN+rVV10 relaxation, 2 runs (12 atoms): 10 s (90 k-points, 2 steps) and 13 s (24 k-points, 8 steps) on 16 vCPUs (Intel Xeon).", "r²SCAN+rVV10 single point with band energies (12 atoms, 24 k-points, bands at 75 k-points): 17 s on 16 vCPUs (Intel Xeon).", "r²SCAN+rVV10 single point with band energies (12 atoms, 24 k-points, bands at 5 k-points): 17 s on 4 vCPUs (Intel Xeon).", "r²SCAN+rVV10+SOC single point with band energies (12 atoms, 24 k-points, bands at 10 k-points): 6 s on 16 vCPUs (AMD EPYC).", "Together these used 16 vCPU-minutes."]}}